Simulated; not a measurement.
{"formula": "NiIn2TiO6", "space_group": "R3", "property": "altermagnetism and spin splitting", "method": {"name": "r²SCAN+U (U = 2.4 eV on Ni and 1.4 eV on Ti)", "program": "dft", "known_error": "Its classing of a given order agreed with a second analysis for all 137 antiferromagnets in our tests, so it is as sure as the calculated order and structure."}, "notes": ["The remaining notes are on the crystal's structure and ground state.", "In our tests on oxides of divalent Mn or Ni, the gap in r²SCAN with a U was mostly too narrow, by up to 1.8 eV.", "r²SCAN+U can choose the wrong magnetic order, or give one to a crystal that really has none."], "structure": {"cell": {"a": 5.286, "c": 14.035}, "sites": [["Ni", "3a", 0, 0, 0], ["In", "3a", 0, 0, 0.2158], ["In", "3a", 0, 0, 0.7115], ["Ti", "3a", 0, 0, 0.4989], ["O", "9b", 0.0052, 0.3776, 0.7682], ["O", "9b", 0.0259, 0.722, 0.5975]], "relaxed_in": "r²SCAN+U (U = 2.4 eV on Ni and 1.4 eV on Ti)", "starting_structure": "a calculated one from the Alexandria database"}, "values": {"is_altermagnet": false, "largest_spin_moment_within_a_sphere_μB": 1.69}, "ground_state": {"method": "r²SCAN+U", "program": "dft", "energy_above_hull_meV_per_atom": 48, "magnetic_order": "antiferromagnetic"}, "notes_on_the_results": {"notes": ["In the calculated order, spins are parallel out to 5.29 Å, and opposed in all of the Ni–Ni pairs at 5.59 Å and in all at 7.69 Å. The real crystal's pattern can be another.", "It isn't an altermagnet, since a translation takes one spin's atoms to the other's, which makes the two spins' bands the same at every k-point. None of the orders that were searched is one."]}}